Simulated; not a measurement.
{"fragment": "RuF5", "formula": "RuF5", "face": "Ru(0001)", "about": "Part of a network of reactions for the thermal atomic layer deposition of Ru on itself. The slab was cut from the crystal at rev-vdW-DF2's lattice (a = 2.711, c = 4.276 Å), and is 6.4 Å thick, with its lowest 50% of atoms held. In rev-vdW-DF2's tests of this slab with Cl, CO and an adatom, a finer k-mesh than the energies' moved an energy of adsorption by up to 0.01 eV (0.5%), a wider cell (where the site was the same) by 0.01 eV (0.6%), and more held layers by 0.07 eV (3.3%), where the percentages are of those energies' mean size.", "method": "Plane-wave PAW DFT. rev-vdW-DF2 made the structures and vibrations, from starts that learned potentials proposed, and r²SCAN+rVV10, optB88-vdW and RPBE are single points on those structures. optB88-vdW is close kin to rev-vdW-DF2, so their agreement shows little, and RPBE has no dispersion, so it binds large fragments too weakly. A star marks what is adsorbed. Each fragment is alone in its cell on a clean face, where a film that grows is crowded and rough. Energies are electronic, with no zero-point energy unless they say so. The slab is Ru64, with its lowest 32 atoms held, in a cell of 1.02 nm² by 22.5 Å, with a dipole correction. Its k-mesh is 2×2 shifted for structures and 3×3 shifted for energies, which are extrapolated from a Gaussian smearing of 0.2 eV. Each energy had a search for lower electronic states. rev-vdW-DF2's also tested for a magnet, and the other methods have spin only where it found one. Free molecules and solids were relaxed in rev-vdW-DF2 too, in cells and meshes of their own, and each method has one cutoff for them and the slab. Atoms count as bonded within 1.22 times the sum of their covalent radii plus 0.1 Å, and hollows of different stacking aren't told apart. Wavenumbers are with the slab held still, so by the reduced mass the stretch of a bond to one of its atoms is too low, by up to about half where that atom is much the lighter.", "search": "The learned potential PET-MAD relaxed 112 starts, which were made by bringing the free molecule down onto the face, and as that could put its centre on the slab, 72 more that were docked. It then tried 96 changes to the lowest. Another learned potential relaxed 144 more starts. DFT relaxed 3 of the proposed structures.", "known_errors": ["Against 9 binding energies of H, O and small molecules on Ru, Rh and Ir, derived from measurements, the mean absolute error was 0.33 eV (29% of the mean size) in rev-vdW-DF2, 0.49 (43%) in r²SCAN+rVV10, 0.33 (29%) in optB88-vdW and 0.29 (25%) in RPBE. In rev-vdW-DF2, all of them were too strong. RPBE's error is mostly that of NH₃ and two alkanes, which it binds too weakly or not at all. In rev-vdW-DF2, 7 differences between them of over 0.2 eV (0.61 on average) were 25% off, and 100% had the right sign. So rev-vdW-DF2 missed our pass mark (0.2 eV and 25%, with differences under 50% off and 85% right in sign). Trends between faces are barely tested. No measured case had a halogen, a precursor or a large ligand, or was on Mo or a compound.", "In all 26 whole reactions that were checked against tabulated enthalpies (of metal halides, carbonyls and RuO₄), all four methods put the way from the gaseous precursor to the film too far uphill, by a mean 1.6 to 1.9 eV a molecule (47% to 57% of the mean size). Their spread doesn't show this error, and how it's shared among the steps is unknown.", "A random 75 early fragments were searched again, about three times as hard and from another seed. In rev-vdW-DF2 that found a state over 0.1 eV lower (3% of a mean formation energy) in 6 of them, by at most 0.8 eV. The larger ones among them had had about 50 to 65 starts on PET-MAD, where later ones have 112."], "first_starts_that_became_something_else_on_PET-MAD": {"RuF4* + F*": 3}, "adsorption_energy_eV": {"reaction": "RuF5(g) → RuF5*", "unpaired_electrons_in_the_gas": 3, "rev-vdW-DF2": -4.43, "r²SCAN+rVV10": -4.91, "optB88-vdW": -4.51, "RPBE": -2.82, "range": "2.09 eV, 50% of their mean size (0.48 eV without RPBE)", "signs": "agree"}, "formation_energy_eV": {"reaction": "Ru(solid) + 5 HF(g) → RuF5* + 2.5 H2(g)", "rev-vdW-DF2": -0.03, "r²SCAN+rVV10": -0.87, "optB88-vdW": -0.5, "RPBE": 1.34, "range": "2.21 eV, 323% of their mean size (0.84 eV without RPBE)", "signs": "differ, but only by RPBE's"}, "desorption": {"about": "Whole, by detailed balance with an ideal gas, assuming that every collision sticks with no barrier, on 15 sites a nm². It may react sooner. The adsorbate's atoms vibrate harmonically on a rigid slab, with imaginary modes and those under 50 cm⁻¹ raised to that, which understates the entropy of what is loosely bound.", "°C": [200, 300, 400], "rev-vdW-DF2_zero_point_change_on_adsorbing_eV": 0.01, "free_energy_of_adsorption_at_10_Pa_eV": {"rev-vdW-DF2": [-3.0, -2.72, -2.43], "r²SCAN+rVV10": [-3.49, -3.2, -2.92], "optB88-vdW": [-3.09, -2.8, -2.52], "RPBE": [-1.39, -1.1, -0.82]}, "log10_rate_constant_per_s": {"rev-vdW-DF2": [-28.2, -20.2, -14.5], "r²SCAN+rVV10": [-33.4, -24.4, -18.1], "optB88-vdW": [-29.1, -20.9, -15.2], "RPBE": [-11.1, -6.0, -2.5], "range": [22.3, 18.4, 15.6], "range_without_RPBE": [5.2, 4.2, 3.6]}}, "in_rev-vdW-DF2": {"bonded": "Ru to 3 Ru; F to 1 Ru (×4)", "bonds_to_the_slab_Å": {"Ru1–Ru(s)": [2.53, 2.53, 2.95], "F2–Ru(s)": [2.1], "F3–Ru(s)": [2.12], "F5–Ru(s)": [2.12], "F6–Ru(s)": [2.11]}, "own_bonds_Å": {"Ru1–F2": 2.02, "Ru1–F3": 2.01, "Ru1–F4": 1.89, "Ru1–F5": 2.01, "Ru1–F6": 2.07}, "bader_charge_e": -1.45, "bader_charges_e": {"Ru1": 1.45, "F2": -0.59, "F3": -0.59, "F4": -0.52, "F5": -0.59, "F6": -0.61}, "work_function_eV": {"clean": 5.3, "with_it": 6.45}, "d_band_centre_of_the_bonded_atoms_when_clean_eV": -1.46, "largest_move_of_a_slab_atom_Å": 0.14, "wavenumbers_cm-1": "48 75 77 134 136 164 188 198 216 305 326 328 359 389 452 458 485 604", "poses_and_their_eV_above_it_on_the_structures_mesh": [["Ru to 3 Ru; F to 1 Ru (×4)", 0.0], ["Ru to 3 Ru; F to 1 Ru (×4)", 0.03], ["Ru to 3 Ru; F to 1 Ru (×4)", 0.12]], "structure_Å": "Ru1 0.00 0.00 2.09; F2 1.74 -1.01 2.17; F3 0.96 1.76 2.08; F4 -0.14 0.08 3.97; F5 -1.05 -1.71 2.08; F6 -1.79 1.04 2.08; Ru(s) -0.98 -1.14 0.05; Ru(s) 0.50 1.41 0.05; Ru(s) 1.86 -1.07 0.07; Ru(s) -2.23 1.29 0.04"}, "run_times": ["a search for a fragment's poses with the learned potential PET-MAD (70 atoms): 633 s on 16 vCPUs (AMD EPYC).", "relaxations with a learned potential, and not DFT (70 atoms): 22 s on one shared H100.", "rev-vdW-DF2 relaxation of a slab, 4 runs (64 to 70 atoms): 29 to 103 s each on 16 vCPUs (AMD EPYC).", "rev-vdW-DF2 single point on a slab, with a search for lower electronic states, 3 runs (64 to 70 atoms): 16 to 310 s each on 16 vCPUs (AMD EPYC).", "r²SCAN+rVV10 single point on a slab, with a search for lower electronic states, 2 runs (64 to 70 atoms): 130 to 187 s each on 16 vCPUs (AMD EPYC).", "optB88-vdW single point on a slab, with a search for lower electronic states, 2 runs (64 to 70 atoms): 32 to 64 s each on 16 vCPUs (AMD EPYC).", "RPBE single point on a slab, with a search for lower electronic states, 2 runs (64 to 70 atoms): 24 to 69 s each on 16 vCPUs (AMD EPYC).", "rev-vdW-DF2 force constants of an adsorbate by finite differences in the DFT code (70 atoms): 537 s on 16 vCPUs (AMD EPYC)."]}